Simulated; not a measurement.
{"material": "Ni2Al3", "structure_type": "D513", "space_group": "P-3m1 (164)", "method": "Plane-wave PAW DFT, on a perfect, fully ordered crystal. r²SCAN, PBEsol and RPBE each relaxed it at 0 K within its space group, and searched its primitive cell for a lower electronic or magnetic state. Each keeps its own lattice. The main method is r²SCAN, whose lattice and moments any further method takes, with no such search. Spin–orbit coupling is left out unless it's named. The linearised Boltzmann equation was solved with harmonic phonons and their couplings from density-functional perturbation theory. It leaves out thermal expansion, anharmonicity, defects, and scattering by other electrons or by spins. A mean resistivity is that of the mean conductivity. A mean free path is the Fermi surface's ρλ over the resistivity, unless it's weighted by the current.", "lab_check": "This method missed its lab check. At room temperature the main method differed from the measured phonon-limited resistivities of 10 compounds by a factor of 1.6 on average (7 too low). Studies of one compound can differ by 70%. It differed from 16 less certain values, most of which include defects' resistance, by a factor of 1.9 on average (15 too low).", "conventional_cell_by_method": {"r²SCAN": {"a_A": 4.0061, "c_A": 4.8662}, "PBEsol": {"a_A": 4.0016, "c_A": 4.862}, "RPBE": {"a_A": 4.0734, "c_A": 4.9448}}, "primitive_cell_in_r²SCAN": {"vectors_A": [[4.0061, 0.0, 0.0], [-2.0031, 3.4694, 0.0], [0.0, 0.0, 4.8662]], "fractional_sites": [["Al", 0.0, 0.0, 0.0], ["Al", 0.3333, 0.6667, 0.6483], ["Al", 0.6667, 0.3333, 0.3517], ["Ni", 0.3333, 0.6667, 0.1461], ["Ni", 0.6667, 0.3333, 0.8539]]}, "by_method": {"r²SCAN": {"resistivity_uohm_cm": {"295 K": {"along a": 4.39, "along c": 6.38, "mean": 4.89}, "373 K": {"along a": 5.83, "along c": 8.5, "mean": 6.51}, "673 K": {"along a": 11.2, "along c": 16.3, "mean": 12.5}}, "at_295_K": {"mean_free_path_nm": {"along a": 28.1, "along c": 32.3}, "current_weighted_mean_free_path_nm": {"along a": 30.2, "along c": 35.4}}, "on_the_0_K_Fermi_surface": {"electron_phonon_coupling": 0.135, "transport_coupling": {"along a": 0.143, "along c": 0.127}, "log_mean_phonon_meV": 28.1, "squared_plasma_energy_eV2": {"along a": 33.1, "along c": 20.0}}}, "PBEsol": {"resistivity_uohm_cm": {"295 K": {"along a": 4.6, "along c": 6.47, "mean": 5.09}, "373 K": {"along a": 6.09, "along c": 8.59, "mean": 6.75}, "673 K": {"along a": 11.5, "along c": 16.3, "mean": 12.8}}, "at_295_K": {"mean_free_path_nm": {"along a": 25.7, "along c": 28.8}, "current_weighted_mean_free_path_nm": {"along a": 27.8, "along c": 32.1}}, "on_the_0_K_Fermi_surface": {"electron_phonon_coupling": 0.138, "transport_coupling": {"along a": 0.147, "along c": 0.131}, "log_mean_phonon_meV": 27.1, "squared_plasma_energy_eV2": {"along a": 33.0, "along c": 20.5}}}, "RPBE": {"resistivity_uohm_cm": {"295 K": {"along a": 5.16, "along c": 7.28, "mean": 5.71}, "373 K": {"along a": 6.79, "along c": 9.61, "mean": 7.53}, "673 K": {"along a": 12.8, "along c": 18.1, "mean": 14.2}}, "at_295_K": {"mean_free_path_nm": {"along a": 23.7, "along c": 26.5}, "current_weighted_mean_free_path_nm": {"along a": 25.7, "along c": 29.3}}, "on_the_0_K_Fermi_surface": {"electron_phonon_coupling": 0.144, "transport_coupling": {"along a": 0.153, "along c": 0.137}, "log_mean_phonon_meV": 25.8, "squared_plasma_energy_eV2": {"along a": 30.9, "along c": 19.4}}}}, "mean_resistivity_at_295_K": {"range_across_methods_as_percent_of_their_mean": 16.0, "over_copper's_in_the_same_functional": {"r²SCAN": 2.95, "PBEsol": 3.14, "RPBE": 3.06}}, "convergence_in_r²SCAN_at_295_K": {"meshes": {"electrons": [16, 16, 12], "phonons": [4, 4, 3], "scattering": [16, 16, 12]}, "compared_with": "only a scattering mesh of half the divisions", "largest_change_of_the_resistivity_along_an_axis_percent": -0.2}, "run_times": ["r²SCAN relaxation of the crystal, with a search for lower electronic states, in the DFT code (5 atoms): 76 s on 16 vCPUs (AMD EPYC).", "PBEsol relaxation of the crystal, with a search for lower electronic states, in the DFT code (5 atoms): 31 s on 32 vCPUs (AMD EPYC).", "RPBE relaxation of the crystal, with a search for lower electronic states, in the DFT code (5 atoms): 37 s on 32 vCPUs (AMD EPYC).", "r²SCAN phonons and phonon-limited resistivity, in the DFT code, 2 runs (5 atoms): 505 to 582 s each on 32 vCPUs (AMD EPYC).", "PBEsol phonons and phonon-limited resistivity, in the DFT code, 2 runs (5 atoms): 273 to 354 s each on 32 vCPUs (AMD EPYC).", "RPBE phonons and phonon-limited resistivity, in the DFT code, 2 runs (5 atoms): 287 to 437 s each on 32 vCPUs (AMD EPYC)."]}